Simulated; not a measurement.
{"formula": "KV2(P2O7)2", "space_group": "P-1", "property": "electric field gradients and quadrupole couplings", "method": {"name": "r²SCAN+U (U = 1 eV on V)", "program": "dft", "known_error": "In our tests on 74 crystals, none a known magnet or with a U, 83 quadrupole couplings lay typically 10% from the measured ones, but small ones can be far off, and in four salts with nearly degenerate d orbitals Fe's Mössbauer splittings were mostly 1.6 to 3 times too large."}, "notes": ["The gradients are for atoms at rest. Vzz is the tensor's principal value of largest size. A coupling is the size of eQVzz/h, for the isotope's tabulated quadrupole moment Q (Stone, IAEA, INDC(NDS)-0833, 2021). A site's number counts its element's sites in the structure's order.", "The gradients are those of the magnetic state, whose order, uneven filling of the orbitals or slight distortion can give a site a gradient or an asymmetry that the structure's symmetry forbids. Where it makes a site's atoms differ, the largest is given. An NQR line leaves out the hyperfine field of that order, which would split it.", "The remaining notes are on the crystal's structure and ground state.", "r²SCAN+U can choose the wrong magnetic order, or give one to a crystal that really has none."], "caution": "The crystal's structure or ground state is in some doubt; see the notes after the results.", "structure": {"cell": {"a": 6.208, "b": 6.287, "c": 7.846, "alpha": 96.35, "beta": 102.55, "gamma": 105.58}, "sites": [["K", "1a", 0, 0, 0], ["V", "2i", 0.3793, 0.689, 0.2296], ["P", "2i", 0.181, 0.4606, 0.8067], ["P", "2i", 0.4885, 0.2442, 0.3293], ["O", "2i", 0.07, 0.6723, 0.2668], ["O", "2i", 0.2263, 0.6251, 0.9779], ["O", "2i", 0.2524, 0.6113, 0.6644], ["O", "2i", 0.3246, 0.3642, 0.239], ["O", "2i", 0.3276, 0.3005, 0.8265], ["O", "2i", 0.4349, 0.0141, 0.2218], ["O", "2i", 0.4874, 0.2406, 0.5221]], "relaxed_in": "r²SCAN+U (U = 1 eV on V)", "starting_structure": "a guess, made by putting other elements into another crystal's structure, and relaxing or resizing it with learned potentials"}, "values": {"sites": {"K": {"Vzz_1e21_V_per_m2": -2.12, "asymmetry": 0.67, "isotope": "39K", "quadrupole_coupling_size_MHz": 3.08, "highest_NQR_line_MHz": 1.65}, "V": {"Vzz_1e21_V_per_m2": -6.62, "asymmetry": 0.8, "Vzz_axis": "at 79° to its shortest bond (to O)", "isotope": "51V", "quadrupole_coupling_size_MHz": 8.32, "highest_NQR_line_MHz": 1.66}, "P1": {"Vzz_1e21_V_per_m2": 4.47, "asymmetry": 0.4}, "P2": {"Vzz_1e21_V_per_m2": 4.82, "asymmetry": 0.34}, "O1": {"Vzz_1e21_V_per_m2": 9.67, "asymmetry": 0.15, "isotope": "17O", "quadrupole_coupling_size_MHz": 5.99, "highest_NQR_line_MHz": 1.79}, "O2": {"Vzz_1e21_V_per_m2": 9.5, "asymmetry": 0.18, "isotope": "17O", "quadrupole_coupling_size_MHz": 5.88, "highest_NQR_line_MHz": 1.75}, "O3": {"Vzz_1e21_V_per_m2": 12.9, "asymmetry": 0.52, "isotope": "17O", "quadrupole_coupling_size_MHz": 7.96, "highest_NQR_line_MHz": 2.28}, "O4": {"Vzz_1e21_V_per_m2": 9.04, "asymmetry": 0.26, "isotope": "17O", "quadrupole_coupling_size_MHz": 5.59, "highest_NQR_line_MHz": 1.66}, "O5": {"Vzz_1e21_V_per_m2": 8.99, "asymmetry": 0.24, "isotope": "17O", "quadrupole_coupling_size_MHz": 5.57, "highest_NQR_line_MHz": 1.65}, "O6": {"Vzz_1e21_V_per_m2": 9.65, "asymmetry": 0.16, "isotope": "17O", "quadrupole_coupling_size_MHz": 5.98, "highest_NQR_line_MHz": 1.78}, "O7": {"Vzz_1e21_V_per_m2": 9.64, "asymmetry": 0.1, "isotope": "17O", "quadrupole_coupling_size_MHz": 5.97, "highest_NQR_line_MHz": 1.79}}}, "ground_state": {"method": "r²SCAN+U", "program": "dft", "energy_above_hull_meV_per_atom": 0, "magnetic_order": "ferromagnetic", "kind_of_order_is_decided_in_this_method": false}, "notes_on_the_results": {"notes": ["By Löwdin's projections, V's d orbitals hold 3.08 electrons, and dxy + dx²−y² − (dxz + dyz)/2 − dz² is −0.50, with z along the axis of Vzz. These counts move charge from anions to cations, so they compare only between sites with like neighbours, and to about 0.03 electron. A positive imbalance makes Vzz more positive, but uneven p orbitals, which aren't counted, often outweigh it.", "At K, P1, P2, O1, O2, O3, O4, O5, O6 and O7, a coarser mesh of k-points may change the gradient by up to a quarter, or by 0.04 × 10²¹ V/m² where it is small.", "The remaining notes are on the crystal's structure and ground state.", "The crystal's relaxation began in space group P1 with 21 atoms in the primitive cell, and ended within 0.03 Å of the higher symmetry of space group P-1.", "The magnetic order is undecided, since the lowest states are too close to rank with confidence.", "The electrons with a U may settle in several states, and this is the lowest that a search found in this cell.", "The crystal comes out as a metal with its U, which suits insulators: a U favours moments, and an order of charges or orbitals that would open a gap can be missed."]}, "run_times": {"this_property": ["r²SCAN+U single point with electric field gradients, 2 runs (21 atoms, spin-polarised): 3.2 min (336 k-points) and 8.4 min (700 k-points) on 16 vCPUs (Intel Xeon).", "r²SCAN+U single point (21 atoms, 384 k-points, spin-polarised): 5.0 min on 16 vCPUs (Intel Xeon).", "Together these used 4.4 vCPU-hours."]}}